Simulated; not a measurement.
{"formula": "PtIn6Ge2O9", "space_group": "Fm-3m", "property": "Bader charges", "method": {"name": "r²SCAN, with Bader's analysis of the density", "program": "our DFT code", "known_error": "In our tests on over 100 crystals, our DFT code's and VASP's mean charges of an element differed by 0.01 e in the median, and by about 0.3 e at most, in perchlorates, where our DFT code's match a calculation with all the electrons."}, "notes": ["A Bader charge is not an oxidation state: in a salt it's usually smaller, and in an alloy it also counts how the atoms share the space.", "Our own script averages the atoms' charges, and gives any maximum of the density on a bond between two like atoms of a non-metal or metalloid to those atoms.", "The values leave out spin–orbit coupling.", "The remaining notes are on the crystal's structure and ground state.", "The gap of an oxide of Zn, Cd, In or tetravalent Sn in r²SCAN is often half the real one."], "values": {"mean_charges_e": {"Pt": -1.36, "In": 1.4, "Ge": 2.44, "O": -1.32}, "mean_basin_volumes_Å3": {"Pt": 27.3, "In": 16.2, "Ge": 7.7, "O": 13.1}}, "structure": {"cell": {"a": 10.1}, "sites": [["Pt", "4a", 0, 0, 0], ["In", "24e", 0.2615, 0, 0], ["Ge", "8c", 0.25, 0.25, 0.25], ["O", "4b", 0.5, 0.5, 0.5], ["O", "32f", 0.3504, 0.3504, 0.3504]], "relaxed_in": "r²SCAN", "starting_structure": "a measured one from the Crystallography Open Database"}, "ground_state": {"method": "r²SCAN", "program": "our DFT code", "energy_above_hull_meV_per_atom": 0, "magnetic_order": "none"}, "run_times": {"this_property": ["Our DFT code, r²SCAN single point with Bader charges (18 atoms, 6×6×6 k-mesh): 18 s on 4 vCPUs (Intel Xeon)."]}}